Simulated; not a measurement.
{"formula": "LiUIBr4", "space_group": "C2/m", "property": "magnetic ground state among collinear orders", "method": {"name": "r²SCAN+U (U = 1 eV on uranium)", "program": "dft", "known_error": "On oxides and halides of Ce and uranium we have tested it on only two measured magnets, which are too few to give its error."}, "notes": ["The moments are spins alone, and a site's is that within a sphere whose radius is about 0.4 of its atom's shortest bond.", "A label such as Br3 counts that element's sites, in the structure's order.", "The values with spin–orbit coupling rest on a further run, with no atom moved and the spins started along c. All the others leave it out. A small change in an actinide's spin doesn't show that the coupling matters little.", "The moments on uranium are the spins alone, without the orbital moment, which opposes the spin and is usually as large or larger. The real moments on uranium, and their order, may be quite different, or they may vanish.", "In our tests on UO₂, CeO₂ and CeF₃, the gap in r²SCAN+U was about 1 to 3 eV too narrow (against the measured gaps in Chen and Kaltsoyannis, J. Phys. Chem. C 126, 11426, 2022; Lukens et al., Chemical Science, 2023; and Itoh et al., Journal of Luminescence, 2009).", "With spin–orbit coupling a gap in r²SCAN+U is usually too narrow, so it needn't be nearer the real one than the gap without."], "caution": "Some of these results are doubtful; see the notes after them.", "values": {"magnetic_order": "antiferromagnetic", "kind_of_order_is_decided_in_this_method": false, "net_moment_μB_per_formula_unit": 0.0, "site_moments_μB": {"U": [1.95, -1.95], "Br3": [0.03, -0.03]}, "with_spin_orbit": {"sizes_of_spin_moments_μB": {"U": 1.82}}, "without_it_on_the_same_k_points": {"sizes_of_spin_moments_μB": {"U": 1.95}}, "list_of_orders": [{"order": "the ground state's order (spins opposed in none of the U–U pairs at 4.65 Å, none at 7.47 Å and half at 7.60 Å)", "energy_meV_per_magnetic_atom": -0.4}, {"order": "spins opposed in none of the U–U pairs at 4.65 Å, all at 7.47 Å and half at 7.60 Å", "energy_meV_per_magnetic_atom": -0.4}, {"order": "spins opposed in none of the U–U pairs at 4.65 Å, none at 7.47 Å and all at 7.60 Å", "energy_meV_per_magnetic_atom": -0.1}, {"order": "spins opposed in none of the U–U pairs at 4.65 Å, all at 7.47 Å and none at 7.60 Å", "energy_meV_per_magnetic_atom": 0.0}, {"order": "parallel spins", "energy_meV_per_magnetic_atom": 0}, {"order": "spins opposed in all of the U–U pairs at 4.65 Å, none at 7.47 Å and half at 7.60 Å", "energy_meV_per_magnetic_atom": 0.9}]}, "structure": {"cell": {"a": 12.069, "b": 9.238, "c": 11.928, "beta": 118.43}, "sites": [["Li", "4i", 0.1938, 0, 0.3384], ["U", "4i", 0.4501, 0, 0.7861], ["I", "4i", 0.3094, 0, 0.9498], ["Br", "4i", 0.2226, 0, 0.5649], ["Br", "4i", 0.3941, 0, 0.323], ["Br", "8j", 0.0464, 0.2029, 0.2026]], "relaxed_in": "r²SCAN+U (U = 1 eV on uranium)", "starting_structure": "a calculated one from the Alexandria database"}, "ground_state": {"method": "r²SCAN+U", "program": "dft", "energy_above_hull_meV_per_atom": 45}, "notes_on_the_results": {"notes": ["By their coarse meshes of k-points, the list's energies can be several meV off.", "The magnetic order is undecided, since the lowest states are too close to rank with confidence. One of them has a net moment of 2.0 μB per formula unit, and the values are for another. Spins are parallel out to 7.47 Å, and opposed in half of the U–U pairs at 7.60 Å and in half at 7.74 Å. The spins form (1 1 −2) layers 1.2 to 3.8 Å apart, two up and two down.", "This is the lowest state found from 13 collinear starts. The list's distances and energies, per U, are from rougher runs with fewer k-points, on the structure relaxed from parallel spins. With the full k-points, and relaxed only where that promised a gain, this state lies 0.4 meV per U below parallel spins. Relaxing this order promised next to no gain, so its structure is the one to which the parallel start relaxed. In the rougher runs, an opposed order at +0.9 meV per U has a gap in r²SCAN+U that is 0.12 eV wider than parallel spins'. The list leaves out further states, from 0.0 up.", "The electrons with a U may settle in several states, and this is the lowest that a search found in this cell."]}}